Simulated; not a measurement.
{"formula": "La4Ni2In3", "space_group": "P2/m", "property": "relaxed structure and formation energy", "method": {"name": "r²SCAN", "program": "dft", "known_error": "On alloys and other crystals with few anions or none in our tests, it missed measured formation enthalpies by 0.05 eV per atom and volumes by 1.5% on average. Its competing phases and elements may have used any of our builds. Put on one zero, their energies agreed within 0.13 meV per atom in nine of ten, but about one magnetic run in fifty ended in another state."}, "notes": ["A learned potential took the relaxation's first steps, and DFT finished it. No distortion of lower symmetry was looked for, except any that an order of spins or orbitals brings, so the crystal may be unstable against one.", "The hull is built from a list of measured and predicted phases of these elements, in the same method. Most of those were relaxed by a learned potential and then loosely by DFT, which in a few left the potential's cell as it was.", "In our tests the cohesive energies of 22 transition metals missed by 0.4 eV per atom on average, and a compound carries its elements' errors in proportion.", "The states at the Fermi level are averaged over about 0.1 eV.", "A label such as La1 counts that element's sites, in the structure's order.", "The formation energy is relative to double hcp La, ferromagnetic fcc Ni and tetragonal In.", "Our list of phases has no other structure of this formula, so none was compared."], "structure": {"cell": {"a": 7.681, "b": 3.833, "c": 8.67, "beta": 110.71}, "sites": [["La", "2m", 0.0915, 0, 0.7197], ["La", "2m", 0.395, 0, 0.1895], ["Ni", "2n", 0.3335, 0.5, 0.9285], ["In", "1b", 0, 0.5, 0], ["In", "2n", 0.2963, 0.5, 0.4919]], "relaxed_in": "r²SCAN", "before_relaxation": {"source": "a guess, made by putting other elements into another crystal's structure, and relaxing or resizing it with learned potentials", "space_group": "P2/m", "cell": {"a": 7.719, "b": 3.801, "c": 8.514, "beta": 108.55}, "sites": [["La", "2m", 0.0815, 0, 0.7089], ["La", "2m", 0.3904, 0, 0.1817], ["Ni", "2n", 0.3367, 0.5, 0.9039], ["In", "1b", 0, 0.5, 0], ["In", "2n", 0.3062, 0.5, 0.5069]]}}, "values": {"formation_energy_eV_per_atom": -0.536, "energy_above_hull_meV_per_atom": 16, "cohesive_energy_eV_per_atom": 4.12, "band_gap_eV": 0.0, "states_at_fermi_level_per_eV_per_atom": 0.75, "unenhanced_sommerfeld_coefficient_mJ_per_K2_per_mol_of_atoms": 1.77, "density_g_per_cm3": 7.08, "volume_Å3_per_atom": 26.53, "magnetic_order": "none", "dimensions_of_bonding": 3, "is_polar": false, "nearest_neighbours_Å": {"Ni–Ni": 2.42, "La–Ni": 2.83, "Ni–In": 2.84, "In–In": 3.08}, "neighbours": {"La1": "2 Ni at 2.83 Å (85° apart), 6 In (2 at 3.36, 2 at 3.47 and 2 at 3.50 Å) and 5 La at 3.56 to 3.91 Å", "La2": "4 Ni (2 at 2.87 and 2 at 3.25 Å, the nearest two 84° apart), 6 In (2 at 3.47, 2 at 3.51 and 2 at 3.54 Å) and 4 La (1 at 3.74, 2 at 3.83 and 1 at 3.91 Å)", "Ni": "1 Ni at 2.42 Å, 6 La (2 at 2.83, 2 at 2.87 and 2 at 3.25 Å) and 1 In at 2.84 Å", "In1": "2 Ni at 2.84 Å (180° apart) and 8 La (4 at 3.36 and 4 at 3.47 Å)", "In2": "1 In at 3.08 Å and 8 La at 3.47 to 3.54 Å"}, "lowest_mixture_of_other_formulas": [{"formula": "La11Ni4In9", "space_group": "Cmmm", "share_of_atoms": 0.762, "formation_energy_eV_per_atom": -0.584, "structure_is_from": "the Materials Project"}, {"formula": "La2Ni2In", "space_group": "Cmmm", "share_of_atoms": 0.238, "formation_energy_eV_per_atom": -0.452, "structure_is_by_analogy": true}], "energy_above_that_mixture_meV_per_atom": 16}, "notes_on_the_results": {"notes": ["No lower state came from starting with parallel or opposed spins."]}, "run_times": {"relaxation_and_ground_state": ["The learned potential PET-OMat, first guess at the structure, which DFT may not use (9 atoms): 9 s on 4 vCPUs (Intel Xeon).", "r²SCAN single point, 4 runs (9 atoms): from 16 s (144 k-points, light settings) to 22 s (36 k-points, spin-polarised) on 4 vCPUs (AMD EPYC), summing to 79 s.", "r²SCAN single point, 9 runs: from 10 s (9 atoms, 144 k-points, spin-polarised, light settings) to 25 s (18 atoms, 84 k-points, spin-polarised, light settings) on 16 vCPUs (AMD EPYC), summing to 2.2 min.", "r²SCAN relaxation (9 atoms, 168 k-points, 8 steps): 21 s on 16 vCPUs (AMD EPYC).", "r²SCAN single point with band energies (9 atoms, 192 k-points, bands at 261 k-points): 16 s on 16 vCPUs (AMD EPYC).", "Together these used 51 vCPU-minutes."]}}